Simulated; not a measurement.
{"material": "amorphous Si₅₆N₄₄ at 2.637 g/cm³", "nominal_atomic_percent": {"N": 44.0, "Si": 56.0}, "how_its_cells_were_made": "Learned potentials (NEPs) cooled 6 melts of about 100 atoms (starting temperature 3500 to 3800 K) at 6.2 to 26 K/ps, at the stated density. Of several coolings of each, the amorphous one of lowest energy was annealed by the learned potential PET-MAD. The amorphous ones were 5 from NEP89 and 1 from the NEP fitted to PBEsol. VASP, in r²SCAN+rVV10 without spin, then relaxed each glass's atoms at 0 K. Springs hindered gas molecules from forming while it was hot. The density is an input. So fast a quench leaves far more dangling bonds than a real film has, and the composition may really crystallise or unmix.", "cell": "Number 3 of 6. One cell's values scatter about the glass's.", "atoms_in_the_cell": {"N": 44, "Si": 56}, "structure": {"method": "A learned potential's quench, last relaxed in r²SCAN+rVV10 by our DFT code.", "cubic_cell_side_angstrom": 11.129, "positions_angstrom": {"N": [[5.99, 5.44, 3.75], [1.78, 11.11, 6.84], [9.62, 4.4, 8.07], [6.61, 3.54, 5.82], [4.81, 3.0, 3.82], [0.47, 4.68, 4.88], [2.4, 3.11, 0.97], [8.19, 6.32, 9.78], [3.42, 1.1, 2.62], [5.27, 3.57, 0.99], [6.68, 8.29, 0.17], [2.65, 3.95, 6.74], [2.07, 2.49, 4.24], [5.55, 5.86, 10.36], [10.54, 7.07, 5.88], [3.22, 8.98, 4.21], [4.28, 0.69, 8.13], [8.06, 8.17, 4.6], [1.24, 7.01, 3.58], [7.39, 3.33, 3.15], [6.85, 4.19, 8.58], [2.62, 6.67, 5.91], [7.26, 1.03, 4.61], [0.29, 2.63, 6.82], [10.0, 3.6, 2.39], [4.7, 10.0, 1.64], [7.79, 6.3, 6.83], [6.07, 7.84, 8.45], [3.42, 8.32, 0.05], [4.82, 5.6, 7.58], [4.17, 1.18, 11.06], [2.35, 10.45, 9.56], [5.04, 9.96, 9.85], [5.82, 9.91, 4.4], [8.91, 5.6, 4.03], [4.01, 9.37, 6.92], [4.03, 3.62, 9.53], [5.49, 7.89, 3.03], [5.37, 7.48, 5.71], [9.32, 3.15, 5.15], [4.23, 0.73, 5.4], [6.14, 1.12, 2.1], [7.41, 5.35, 1.35], [8.45, 2.08, 7.44]], "Si": [[1.34, 5.4, 9.71], [1.69, 8.69, 3.34], [8.7, 6.05, 0.38], [9.75, 3.06, 6.84], [0.14, 0.64, 2.18], [7.61, 0.49, 2.95], [10.79, 10.8, 0.13], [2.55, 3.77, 8.52], [10.6, 3.94, 9.53], [8.2, 5.33, 8.32], [11.0, 10.1, 3.81], [2.08, 8.1, 1.14], [1.61, 4.7, 0.85], [4.87, 6.32, 2.7], [5.32, 4.28, 4.87], [4.65, 8.84, 8.49], [6.87, 2.9, 7.41], [0.37, 10.36, 6.12], [6.66, 7.17, 9.96], [3.49, 11.05, 6.76], [3.91, 0.13, 9.71], [1.38, 3.35, 5.63], [4.62, 0.56, 1.52], [3.66, 1.8, 4.19], [8.69, 9.3, 3.26], [0.67, 7.57, 9.23], [7.68, 2.69, 4.75], [5.88, 2.79, 2.47], [7.54, 5.06, 3.06], [0.79, 2.26, 8.5], [3.94, 2.9, 0.05], [1.99, 2.05, 2.39], [10.95, 8.48, 0.11], [0.92, 6.36, 5.13], [10.42, 4.45, 0.87], [8.84, 6.77, 5.38], [2.69, 8.66, 9.61], [10.01, 10.28, 7.93], [8.38, 8.24, 1.03], [9.35, 1.91, 2.03], [10.07, 4.27, 4.05], [2.4, 6.22, 2.46], [6.01, 0.81, 7.72], [5.27, 4.76, 9.05], [5.04, 9.06, 0.23], [9.13, 1.12, 10.87], [4.64, 9.36, 3.23], [3.69, 5.27, 6.28], [8.29, 0.75, 8.59], [10.95, 8.27, 7.14], [5.73, 5.26, 0.83], [1.1, 11.09, 8.53], [3.68, 8.13, 5.7], [5.95, 0.2, 5.39], [6.34, 8.25, 4.51], [6.09, 6.76, 7.08]]}}, "density": {"method": "It's an input.", "g_per_cm3": 2.64}, "pressure": {"method": "The static pressure at that density, in r²SCAN+rVV10 by our DFT code.", "known_error": "It was within 1.5 GPa of VASP's in 19 films. It depends on the quench, and isn't a prediction of a deposited film's stress.", "gpa": -4.6}, "thermal_conductivity": {"method": "Calculated by the harmonic theory of Allen and Feldman, in r²SCAN+rVV10 without spin, by our plane-wave PAW DFT code. That relaxed the cell's atoms again at its volume, to 0.003 eV/Å, and found its force constants by perturbation theory, at 500 eV and the k-point (¼, ¼, ¼). They were interpolated to 4×4×4 wavevectors, with the long-ranged forces of the Born charges. A mode's diffusivity sums its couplings to the others by the heat flux, and we gave that sum's delta function a Gaussian's standard deviation of 1.5 meV, which is four spacings of the lower half of the modes. The modes have Bose–Einstein statistics, and the structure is frozen at every temperature. Anharmonicity, the long free paths of sound waves, any electrons' heat and a film's interfaces are left out.", "known_error": "It failed its check, and can read far too low. For 17 films of silicon nitride, silicon and carbon at room temperature, it gave a median 0.7 of the measured value, and 0.4 to 1.0 for eight in ten. It told them apart no better than one constant does. Hydrogenated silicon came out at a third of the measured value, and a bulk diamond-like carbon at under a tenth. Three carbon films read 0.8 to 1.5 at room temperature, and 0.4 to 0.9 at 100 K.", "cautions": ["Some of these results are doubtful; see the notes after them."], "at_300_k_w_per_m_k": 1.04, "along_x_y_and_z_at_300_k_w_per_m_k": [0.959, 0.962, 1.2], "by_temperature_w_per_m_k": {"100 K": 0.44, "150 K": 0.672, "200 K": 0.837, "250 K": 0.954, "300 K": 1.04, "400 K": 1.15, "500 K": 1.21, "600 K": 1.25}, "notes_on_the_results": {"cautions": ["In this cell, halving or doubling the Gaussian changes the value at 100 K by 17%."]}}, "dielectric_response": {"method": "Perturbation theory in r²SCAN+rVV10 by our DFT code, on a shifted 2×2×2 mesh, with the ions' part from the harmonic modes at Γ. One soft mode can dominate that part in a cell.", "known_error": "These weren't checked against measurements, and defect levels in a quenched cell's gap can inflate them. In 16 cells the electronic constant was a median 7% above that of a method in VASP, and the static one 11%.", "electronic_dielectric_constant": 7.2, "static_dielectric_constant": 11.1, "mean_born_charges_e": {"N": -2.87, "Si": 2.26}}, "run_times": ["r²SCAN+rVV10 relaxation, perturbation theory with a field and Allen–Feldman sums in our DFT code (100 atoms): 666 s on 16 vCPUs (AMD EPYC)."]}